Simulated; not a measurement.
{"formula": "Pb4FeSb6S14", "space_group": "P2_1/c", "property": "relaxed structure and ground state", "method": {"name": "rVV10", "program": "VASP 6.6.1", "in_general": "The crystal is relaxed with density functional theory in VASP, a plane-wave PAW code, using rVV10, a nonlocal van der Waals functional, with spin. DFT starts from a learned potential's guess (PET-MAD or PET-OMat) where that lies near the starting structure, and from the starting structure too where the guess goes far. A few collinear magnetic orders are tried wherever a moment survives, and the relaxation keeps the starting symmetry unless such an order lowers it. All this is at 0 K, for perfectly ordered crystals, without zero-point energy, spin–orbit coupling or a Hubbard U. VASP gives the energies, forces and stresses, and our own optimiser moves the atoms and the cell, with the stress corrected for the finite cutoff.", "caveats": ["Spin–orbit coupling, which is left out, may narrow or close this gap. In our tests on 186 insulators with lead, pooled over methods from PBE and r²SCAN to hybrids and G₀W₀, it took 0.3 eV off the gap in the median, and up to 1.4."]}, "values": {"volume_Å3_per_atom": 24.51, "density_g_per_cm3": 5.59, "formation_energy_eV_per_atom": -0.394, "band_gap_eV": 0.24, "least_direct_gap_eV": 0.26, "magnetic_order": "none"}, "structure": {"cell": {"a": 3.983, "b": 19.427, "c": 15.841, "beta": 91.35}, "sites": [["Pb", "4e", 0.0286, 0.1377, 0.1763], ["Pb", "4e", 0.0386, 0.2424, 0.424], ["Fe", "2a", 0, 0, 0], ["Sb", "4e", 0.4228, 0.6607, 0.8689], ["Sb", "4e", 0.4057, 0.5503, 0.1059], ["Sb", "4e", 0.4455, 0.069, 0.8196], ["S", "4e", 0.0095, 0.6001, 0.5746], ["S", "4e", 0.0132, 0.0053, 0.2803], ["S", "4e", 0.0352, 0.1031, 0.501], ["S", "4e", 0.0596, 0.2052, 0.7255], ["S", "4e", 0.4543, 0.7273, 0.4472], ["S", "4e", 0.4645, 0.6609, 0.1872], ["S", "4e", 0.4929, 0.5351, 0.4164]], "relaxed_in": "rVV10", "starting_structure": "a measured one from the Crystallography Open Database", "before_relaxation": {"space_group": "P2_1/c", "cell": {"a": 4.024, "b": 19.074, "c": 15.737, "beta": 91.89}, "sites": [["Pb", "4e", 0.0362, 0.1406, 0.1823], ["Pb", "4e", 0.0585, 0.2398, 0.4253], ["Fe", "2a", 0, 0, 0], ["Sb", "4e", 0.3814, 0.6591, 0.87], ["Sb", "4e", 0.3819, 0.5488, 0.1042], ["Sb", "4e", 0.4109, 0.0633, 0.8198], ["S", "4e", 0.0126, 0.6063, 0.5812], ["S", "4e", 0.031, 0.0038, 0.2859], ["S", "4e", 0.0452, 0.1021, 0.503], ["S", "4e", 0.077, 0.2036, 0.7243], ["S", "4e", 0.4301, 0.7309, 0.4479], ["S", "4e", 0.4492, 0.6591, 0.1826], ["S", "4e", 0.4767, 0.5437, 0.4042]]}}, "measured": ["Measured at an unlisted temperature: a = 4.024 Å, b = 19.074 Å, c = 15.737 Å and β = 91.89° (Léone et al., Solid State Sciences, 2003; COD 9012800). The relaxed volume is 1.5% larger. In the measured cell, the relaxed fractional coordinates put every atom within 0.26 Å of its measured place. One Fe atom's 6 nearest S in the measured crystal lie at a mean of 2.56 Å, and in the relaxed one the same atoms lie at a mean of 2.42 Å. Either the calculation or the measurement may be at fault, since published coordinates are often much less sure than the cell."], "notes_on_the_results": {"notes": ["Relaxed Pb₄FeSb₆S₁₄: space group P2_1/c, 50 atoms in the primitive cell, 24.51 Å³ per atom, 5.59 g/cm³", "Neighbours: Pb1 has 8 S at 2.96 to 3.36 Å. Pb2 has 7 S at 2.90 to 3.31 Å. Fe has 6 S (2 at 2.28, 2 at 2.48 and 2 at 2.49 Å) [FeS₆ octahedron, angles 74 to 106°]. Sb1 has 5 S at 2.51 to 3.15 Å. Sb2 has 5 S (3 at 2.51 to 2.63 and 2 at 3.01 to 3.03 Å). Sb3 has 5 S at 2.54 to 3.06 Å [1 more S at 3.39 Å]. S1 has 1 Fe at 2.28 Å, 2 Sb at 2.57 and 2.78 Å and 1 Pb at 3.06 Å. S2 has 4 Sb at 2.63 to 3.06 Å and 1 Pb at 3.06 Å. S3 has 4 Sb (1 at 2.62 and 3 at 3.00 to 3.15 Å) and 1 Pb at 2.97 Å. S4 has 2 Sb at 2.56 and 2.72 Å (98° apart) and 2 Pb at 3.15 and 3.31 Å. S5 and S6 have 1 Sb at 2.51 Å and 4 Pb at 2.90 to 3.36 Å. S7 has 2 Fe at 2.48 and 2.49 Å, 1 Sb at 2.54 Å and 2 Pb at 3.15 and 3.21 Å. The shortest Sb–Sb distance is 3.53 Å, Fe–Sb 3.65 Å, Pb–Fe 3.87 Å, Pb–Pb 3.98 Å and Fe–Fe 3.98 Å.", "DFT ends in this structure both from the starting structure and from a learned potential's guess.", "Formation energy: −0.394 eV per atom, from fcc Pb (space group Fm-3m), ferromagnetic bcc Fe (space group Im-3m), rhombohedral Sb (space group R-3m) and orthorhombic S₈ (space group Fddd).", "Magnetism: no moments. No lower state came from starting with parallel or opposed spins. The first, coarse run had moments, which died in the relaxation.", "Band gap (rVV10): 0.24 eV, indirect, from a point near k = (0.04, 0, 0) to a point near k = (0, 0, 0.33). At their nearest, the two edges' k-points lie 0.14 Å⁻¹ apart. The least direct gap is 0.26 eV, at a point near k = (0, 0, 0.33). Spin–orbit coupling, which is left out, may narrow or close this gap. In our tests on 186 insulators with lead, pooled over methods from PBE and r²SCAN to hybrids and G₀W₀, it took 0.3 eV off the gap in the median, and up to 1.4. Here k is in the reciprocal axes of the conventional cell."]}, "run_times": {"this_calculation": ["The learned potential PET-OMat, first guess at the structure, which DFT may not use (50 atoms): 16 s on 4 vCPUs (AMD EPYC).", "VASP, rVV10 single point, 9 runs (50 atoms): from 11 min (8 k-points, light settings) to 48 min (16 k-points, spin-polarised, light settings) on 32 vCPUs, summing to 4.2 h.", "The learned potential PET-OMat, finite-difference Hessian to precondition DFT's relaxation, 6 runs (50 atoms): 15 to 22 s each on 4 vCPUs, summing to 1.8 min.", "VASP, rVV10 relaxation, 6 runs (50 atoms): from 78 min (10 k-points, 8 steps) to 9.9 h (6 k-points, spin-polarised, 11 steps) on 32 vCPUs (AMD EPYC), summing to 24 h.", "VASP, rVV10 single point with band energies (50 atoms, 16 k-points, bands at 98 k-points): 3.6 h on 32 vCPUs (AMD EPYC).", "Together these used 1026 vCPU-hours."]}}